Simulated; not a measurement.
{"formula": "La3NiPd", "space_group": "C2/m", "property": "plasma frequency and Fermi velocity", "method": {"name": "r²SCAN", "program": "The DFT code and BoltzTraP2 26.3.1", "known_error": "In our tests on 28 metals, its plasma frequencies missed the measured ones by 13% in the median and were mostly too high, most of all in the magnets Fe and FeSn, at 1.7 and 2.6 times the measured."}, "notes": ["BoltzTraP2 interpolated the bands from 2242 irreducible k-points. The sums over the Fermi surface are at 300 K, without spin–orbit coupling. The plasma frequency is Drude's, unscreened. All electrons are taken to have one mean free path λ, which isn't calculated. Correlations that make electrons heavier are left out.", "These are the figures of the magnetic order that is given, and can change much with that order."], "values": {"plasma_frequency_eV": 1.84, "rms_fermi_velocity_1e5_m_per_s": 2.24, "resistivity_times_mean_free_path_1e-16_ohm_m2": 35.5, "lowest_plasma_frequency_eV": 1.56, "highest_plasma_frequency_eV": 2.11, "resistivity_times_mean_free_path_along_best_axis_1e-16_ohm_m2": 27.6, "resistivity_times_mean_free_path_along_worst_axis_1e-16_ohm_m2": 45.7}, "structure": {"cell": {"a": 16.105, "b": 4.044, "c": 8.452, "beta": 96.77}, "sites": [["La", "4i", 0.0527, 0, 0.3188], ["La", "4i", 0.2308, 0, 0.6968], ["La", "4i", 0.3939, 0, 0.0411], ["Ni", "4i", 0.214, 0, 0.0688], ["Pd", "4i", 0.4061, 0, 0.4246]], "relaxed_in": "r²SCAN", "starting_structure": "a calculated one from the Alexandria database"}, "ground_state": {"method": "r²SCAN", "program": "dft", "energy_above_hull_meV_per_atom": 28, "magnetic_order": "antiferromagnetic"}, "notes_on_the_results": {"notes": ["The plasma frequency is 2.11 eV along b, 1.83 at 9° from [101] and 1.56 at 26° from [10−1], with a root mean square of 1.84. On their own k-mesh, these sums have 0.71 states per eV and atom at the Fermi level.", "The resistivity times λ is 27.6 × 10⁻¹⁶ Ω m² along b, 37.9 at 20° from [101] and 45.7 at 15° from [10−1], with a harmonic mean of 35.5.", "The remaining notes are on the crystal's structure and ground state.", "Each spin is spread over several atoms or lies between them. The spin density's absolute value adds up to 0.82 μB per formula unit, and the moments within atomic spheres, without their signs, to 0.21. The state that counts as parallel spins has a net moment of 0.70 μB per formula unit. DFT often gives a metal weak moments that the real one lacks, so this one's may not be real."]}, "run_times": {"this_property": ["r²SCAN single point with band energies, 17 runs (20 atoms, 180 k-points, spin-polarised): from 2.8 min (bands at 270 k-points) to 11 min (bands at 320 k-points) on 16 vCPUs (Intel Xeon), summing to 83 min.", "BoltzTraP2, band interpolation and Boltzmann transport, 5 runs (20 atoms, 28 bands): from 5 s (314 irreducible k-points) to 31 s (2,242 irreducible k-points) on 4 vCPUs, summing to 60 s.", "Together these used 22 vCPU-hours."]}}